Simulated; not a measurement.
{"formula": "BaMg2As2", "space_group": "P-3m1", "property": "point defect", "of": {"defect": "interstitial Mg"}, "method": {"name": "r²SCAN+rVV10 supercell at one k-point, searched from several starting structures in PBEsol, corrected for its size, and set against HSE06's band edges", "program": "VASP 6.6.1, with our DFT code for the band edges and the permittivity, and pydefect 0.10.1 for the correction", "known_error": "This sort of defect wasn't checked systematically, but donors' levels deeper than 0.1 eV were 0.4 eV from measured ones on average, and anion vacancies' 0.6 eV; formation energies were 0.5 eV off for Schottky and Frenkel pairs, nearly all in halides, and a like calculation of neutral oxygen vacancies was 0.8 eV off."}, "notes": ["Charges from +2 to 0 were calculated, in a supercell of 50 atoms whose images lie 10.9 Å apart. There, at one mean-value k-point, away from Γ, VASP relaxed six defect structures with PBEsol, and then, with r²SCAN+rVV10, the best at each charge that the defect held. A relaxation stops, often at its first step in the second functional, once it is predicted to gain under 4 meV more in the first or 8 meV in the second, and that gain is counted. One that runs out of steps may have up to 50 meV left. The size correction (after Kumagai and Oba) uses a static permittivity of 13.5 to 15.6 by axis.", "Only its likeliest places were calculated, so a lower one may have been missed. Only the nearest neighbours are listed, so longer bonds may be left out.", "The remaining notes are on the crystal's structure and ground state.", "The gap in r²SCAN+rVV10 is typically 20 to 30% too narrow, by our tests."], "caution": "Some of these results are doubtful; see the notes after them.", "structure": {"cell": {"a": 4.47, "c": 7.724}, "sites": [["Ba", "1a", 0, 0, 0], ["Mg", "2d", "1/3", "2/3", 0.3772], ["As", "2d", "1/3", "2/3", 0.7265]], "relaxed_in": "r²SCAN+rVV10", "starting_structure": "a calculated one from the Materials Project"}, "values": {"host_band_gap_eV": 1.67, "stable_charges": [2, 1, 0], "further_charges_may_be_stable": true, "transition_levels": [{"charges": "+2/+1", "above_valence_band_eV": 1.57, "below_conduction_band_eV": 0.1, "kind": "shallow donor"}, {"charges": "+1/0", "above_valence_band_eV": 1.64, "below_conduction_band_eV": 0.03, "kind": "shallow donor"}], "formation_energy_with_fermi_level_at_valence_band_top_eV": {"+2": -1.3, "+1": 0.27, "0": 1.91}, "formation_energy_with_fermi_level_in_mid_gap_eV": 0.37, "growth_for_these_energies": {"favours_the_defect": "most", "chemical_potentials_from_elements_at_0_K_eV": {"Mg": 0.0}, "in_equilibrium_with": ["elemental Mg"]}, "opposite_growth": {"chemical_potentials_from_elements_at_0_K_eV": {"Mg": -1.4}, "in_equilibrium_with": ["solid BaAs₂ from the Materials Project"], "adds_to_formation_energy_eV": 1.4}}, "ground_state": {"method": "r²SCAN+rVV10", "program": "our DFT code", "energy_above_hull_meV_per_atom": 0, "magnetic_order": "none"}, "notes_on_the_results": {"notes": ["Aligned by the mean electrostatic potential, HSE06's valence-band top lies 0.21 eV below r²SCAN+rVV10's, and its conduction-band bottom 0.11 eV above r²SCAN+rVV10's, whose gap is 1.35 eV with the supercell's settings. Unless it is said below, a deep level stays put while those edges move, so its depth changes by that edge's shift.", "The level (+2/+1) is shallow: no deeper state of its electron was found by a search that began in PBEsol, and a hydrogen-like model with a calculated band mass of 0.38 free-electron masses binds it by roughly 0.1 eV. The level (+1/0) is shallow: no deeper state of its electron was found by a search that began in PBEsol, and a hydrogen-like model with a calculated band mass of 0.38 free-electron masses binds it by roughly 0.026 eV.", "At a charge of +2, it has 6 Mg at 2.94 Å, 6 As at 2.96 to 3.02 Å and 2 Ba at 3.88 to 3.92 Å.", "No run was made at a negative charge, since the search stops where PBEsol shows no level of the defect's own for more electrons, so such a state isn't ruled out.", "With the Fermi level less than 0.65 eV above the valence-band top its energy is below zero, so it would form until it had pushed the Fermi level back."]}, "run_times": {"this_property": ["Our DFT code, r²SCAN single point, 2 runs (5 atoms): 5 s (75 k-points) and 10 s (375 k-points) on 4 vCPUs (AMD EPYC).", "Our DFT code, r²SCAN single point with band energies, 4 runs (5 atoms): from 6 s (75 k-points, bands at 12 k-points) to 11 s (75 k-points, bands at 68 k-points) on 4 vCPUs (AMD EPYC), summing to 33 s.", "Our DFT code, HSE06 single point with band energies (5 atoms, 144 k-points, bands at 1 k-point): 24 s on 16 vCPUs (AMD EPYC).", "Our DFT code, r²SCAN DFPT Γ-point phonons, permittivity and Born charges with their ground state (5 atoms, 144 k-points, 320-point k-mesh for the density and further k-points of its own for the field's response): 25 s on 16 vCPUs (AMD EPYC).", "pydefect, finite-size charge corrections, 5 runs: 2 to 3 s each on 4 vCPUs (Intel Xeon), summing to 11 s.", "Its runs, timed or not, include those on the perfect crystal, and any on an element, but not those behind its hull of competing phases."]}}